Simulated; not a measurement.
{"material": "amorphous SiO₂/largely crystalline HfO₂ with an oxide layer of 75% Mg and 25% B", "family": "dipole layers between amorphous silica and largely crystalline hafnia", "design": {"dopant": "Mg", "codopant": "B", "share": 25}, "added_cations_1e14_per_cm2": {"B": 1.81, "Mg": 5.44}, "method": "Learned potentials made this structure. NEP89 quenched the two films, and PET-MAD relaxed them, and then, with every mass set to 25 u, melted the middle of the stack at 5000 K, held it at 3200 K for 4.5 ps, cooled it to 1400 K in 9 ps and then to 100 K, and relaxed it. r²SCAN at 500 eV (PAW, Γ point, dipole correction) then relaxed it for up to 12 steps, towards 0.12 eV/Å. Atoms tagged 0 stayed where the potentials put them, and those tagged 2 moved as one body. The undoped stacks' and crystalline oxides' values were calculated beforehand in the DFT code, with the same PAW files. A threshold shift is the vacuum step of a blank, which is the same stack with a layer of HfO₂, less this stack's.", "check_against_measurements": "This method missed its check: for six elements, differences between mean shifts were 0.32 V off, where 0.25 was allowed and predicting no change gives 0.44. That supports a large change's direction, and not its size. The other quantities are unchecked.", "limits": "There is no silicon channel, gate metal or fixed charge, and the layer was put at the interface by hand. The potentials have no explicit long-range electrostatics. PET-MAD's energies favour large dipoles more than r²SCAN's do, so it probably exaggerates differences between layers. The slab's free faces can set its gap. The melt's height is fixed by an assumed volume for each oxide, which the added thickness mostly repeats.", "note": "This is one small glass. Its step scatters from glass to glass by 0.6 to 1.2 V, depending on the layer, so only the mean of many is a prediction. A state's shares are as the DFT code divides it among the atoms, and another division would give other shares.", "zero_of_the_shifts": "The blank only adds HfO₂ to HfO₂, which should shift nothing, yet its vacuum step lies 0.26 ± 0.05 V from that of the stack with no layer, for an unknown cause. So the zero of these shifts is unsure by about that much, and those from the blank were mostly more negative than the measured ones. This layer's mean shift is negative from the blank and positive from the stack with no layer, so the calculation doesn't show which way it moves a threshold.", "threshold_shift_of_all_cells_V": {"mean": -0.248, "standard_error": 0.075, "cells": 127, "mean_from_the_stack_with_no_layer": 0.017}, "r2SCAN": {"vacuum_step_hafnia_less_silica_eV": -0.291, "slab_gap_eV": 4.177, "highest_filled_state_shares": {"O": 0.95, "Si": 0.0, "Hf": 0.05, "Mg": 0.0, "B": 0.0}, "lowest_empty_state_shares": {"O": 0.66, "Si": 0.23, "Hf": 0.07, "Mg": 0.04, "B": 0.0}, "threshold_shift_V": -1.712, "largest_force_left_eV_per_angstrom": 0.068, "dopants": {"B": {"effective_coordination_number": 2.99, "oxygen_bond_angstrom": 1.377, "share_of_its_oxygens_on_Si": 0.33, "share_of_its_oxygens_on_Hf": 0.83}, "Mg": {"effective_coordination_number": 4.53, "oxygen_bond_angstrom": 2.024, "share_of_its_oxygens_on_Si": 0.65, "share_of_its_oxygens_on_Hf": 0.61}}, "Si_O_Si_bridges": 41, "oxygens_on_one_Si": 14, "O_O_bonds": 0}, "structure_from_the_learned_potentials": {"cell_angstrom": [10.5, 10.5, 29.0], "elements": "O O Si O Si Si Si O O O O Si O O O O O O O Si O Si O Si O Si Si O O Si O Si O O O O O Si O O Si O Si Si O O Si O O O O Si Si O O O Si O Si O O O O O O O O Si O Si Si O Hf O O Hf O Hf O O Hf O Hf O O O O O Hf Hf O O Hf O O O O Hf O O Hf O O O O O O O Hf Hf O O O O Hf O Hf O Hf Hf O O Hf Hf Hf O O Hf O O Hf O Hf O O O O Hf O Hf O O O O Mg Mg O Mg O B Mg O O O O O Mg O B Mg O", "tags": "01110001101101101001010101101101101111000100010111111011000110001001110122111111122221211221121121211211112212212122222112221121222221112211212111111111111111111", "positions_angstrom": [[1.367, 3.552, 9.305], [0.523, 7.805, 11.718], [6.986, 4.741, 9.797], [4.653, 2.196, 12.504], [2.68, 0.043, 7.51], [1.785, 3.06, 7.808], [7.221, 2.867, 6.193], [3.646, 7.817, 13.719], [8.738, 9.134, 11.316], [1.906, 1.447, 7.742], [6.51, 0.315, 11.57], [4.403, 8.514, 12.459], [5.672, 4.278, 8.897], [9.656, 9.246, 14.124], [4.327, 5.988, 11.849], [3.459, 10.0, 8.856], [1.574, 10.334, 14.316], [0.466, 3.497, 6.883], [2.461, 7.602, 8.835], [2.394, 0.848, 15.27], [6.526, 1.433, 5.792], [0.905, 6.5, 15.395], [8.234, 2.994, 7.546], [7.762, 10.338, 10.667], [9.153, 5.465, 6.816], [5.815, 6.219, 12.295], [8.865, 2.54, 14.207], [6.089, 9.77, 7.026], [8.748, 1.084, 10.539], [5.431, 0.786, 12.698], [8.081, 5.749, 9.134], [10.441, 9.176, 11.117], [10.24, 3.009, 11.267], [5.876, 3.805, 6.406], [2.997, 9.114, 17.892], [1.301, 7.996, 15.773], [6.719, 5.552, 11.161], [1.11, 3.752, 10.906], [10.291, 7.312, 8.129], [7.688, 7.738, 7.604], [4.943, 3.433, 7.717], [10.006, 1.405, 14.091], [8.811, 6.591, 7.936], [9.366, 3.856, 6.663], [3.839, 0.305, 6.362], [3.712, 8.451, 10.989], [5.399, 0.698, 6.758], [2.306, 3.174, 11.855], [5.994, 7.941, 12.358], [2.784, 2.168, 14.418], [1.121, 6.19, 13.743], [0.153, 6.384, 12.388], [8.708, 2.56, 11.209], [5.242, 8.067, 8.816], [7.739, 3.406, 10.274], [0.84, 5.305, 11.366], [3.756, 8.474, 9.387], [8.5, 3.417, 5.274], [6.584, 8.789, 8.194], [4.364, 10.101, 12.782], [9.118, 6.438, 12.813], [1.533, 9.385, 7.213], [3.312, 3.668, 7.506], [7.314, 9.8, 9.242], [7.69, 2.146, 15.331], [0.505, 9.265, 9.606], [5.182, 1.82, 7.949], [0.102, 10.462, 13.668], [8.137, 2.585, 12.735], [3.343, 2.989, 13.105], [1.046, 8.33, 8.392], [0.368, 10.414, 12.048], [8.419, 9.607, 22.192], [4.921, 0.542, 23.719], [8.689, 7.834, 18.115], [1.676, 0.196, 18.257], [1.474, 9.467, 20.063], [6.135, 6.669, 15.736], [8.504, 9.32, 20.164], [6.628, 3.227, 18.578], [10.109, 3.091, 19.397], [10.166, 5.474, 21.91], [1.414, 4.355, 22.196], [3.169, 0.219, 21.907], [3.167, 5.466, 21.901], [0.132, 9.484, 17.84], [10.169, 0.224, 21.899], [3.693, 1.007, 18.654], [1.783, 5.334, 18.348], [6.669, 6.942, 23.292], [1.417, 0.541, 23.72], [5.095, 8.34, 16.451], [4.819, 10.126, 17.469], [1.414, 2.983, 23.67], [1.555, 4.148, 20.035], [7.463, 5.406, 16.355], [4.914, 2.984, 23.674], [9.316, 8.581, 16.269], [3.166, 2.94, 21.714], [7.728, 7.848, 15.114], [5.337, 4.986, 18.418], [8.416, 5.794, 23.726], [4.802, 5.304, 16.484], [10.392, 4.738, 18.227], [8.218, 1.816, 19.629], [1.202, 1.748, 19.422], [10.167, 8.197, 21.713], [6.668, 8.196, 21.709], [6.845, 8.402, 19.462], [10.168, 6.944, 23.298], [4.918, 5.793, 23.715], [6.332, 6.588, 18.852], [10.169, 2.948, 21.712], [8.345, 4.109, 20.062], [3.169, 6.939, 23.289], [3.168, 8.192, 21.705], [10.169, 1.691, 23.294], [6.67, 0.223, 21.902], [6.669, 1.689, 23.297], [3.145, 2.723, 19.613], [9.358, 2.575, 17.55], [8.419, 0.541, 23.72], [1.418, 9.606, 22.191], [3.168, 1.689, 23.298], [10.162, 8.384, 19.446], [4.887, 9.0, 19.892], [8.417, 8.236, 23.665], [3.081, 8.03, 19.604], [4.917, 8.234, 23.663], [8.42, 2.983, 23.667], [4.917, 4.351, 22.195], [6.669, 5.47, 21.904], [8.418, 4.358, 22.197], [5.96, 1.198, 16.472], [8.572, 10.363, 16.518], [1.186, 7.022, 19.289], [1.42, 8.234, 23.664], [4.919, 9.605, 22.191], [6.635, 10.102, 18.347], [7.806, 1.281, 17.606], [1.42, 5.793, 23.721], [3.154, 3.77, 17.881], [6.663, 2.944, 21.716], [3.616, 6.28, 18.851], [8.154, 8.234, 13.203], [3.016, 6.025, 13.155], [3.686, 10.494, 15.716], [9.163, 4.467, 16.735], [9.369, 3.951, 14.72], [7.542, 3.05, 19.601], [3.191, 8.565, 15.527], [1.837, 5.435, 16.197], [6.201, 0.789, 14.105], [6.36, 5.868, 13.804], [4.644, 4.054, 20.082], [3.588, 4.356, 13.905], [3.338, 4.17, 15.872], [9.855, 6.379, 15.768], [6.554, 1.367, 15.258], [8.414, 5.652, 14.483], [1.562, 1.26, 16.566]]}, "structure_after_r2SCAN": {"cell_angstrom": [10.5, 10.5, 29.0], "elements": "O O Si O Si Si Si O O O O Si O O O O O O O Si O Si O Si O Si Si O O Si O Si O O O O O Si O O Si O Si Si O O Si O O O O Si Si O O O Si O Si O O O O O O O O Si O Si Si O Hf O O Hf O Hf O O Hf O Hf O O O O O Hf Hf O O Hf O O O O Hf O O Hf O O O O O O O Hf Hf O O O O Hf O Hf O Hf Hf O O Hf Hf Hf O O Hf O O Hf O Hf O O O O Hf O Hf O O O O Mg Mg O Mg O B Mg O O O O O Mg O B Mg O", "tags": "01110001101101101001010101101101101111000100010111111011000110001001110122111111122221211221121121211211112212212122222112221121222221112211212111111111111111111", "positions_angstrom": [[1.367, 3.552, 9.305], [0.506, 7.691, 11.636], [7.005, 4.706, 9.788], [4.671, 2.061, 12.43], [2.68, 0.043, 7.51], [1.785, 3.06, 7.808], [7.221, 2.867, 6.193], [3.626, 7.653, 13.677], [8.73, 9.032, 11.28], [1.906, 1.447, 7.742], [6.498, 0.178, 11.554], [4.389, 8.398, 12.456], [5.672, 4.278, 8.897], [9.683, 9.041, 14.03], [4.327, 5.87, 11.749], [3.459, 10.0, 8.856], [1.584, 10.194, 14.217], [0.466, 3.497, 6.883], [2.461, 7.602, 8.835], [2.453, 0.633, 15.196], [6.526, 1.433, 5.792], [0.912, 6.319, 15.329], [8.234, 2.994, 7.546], [7.775, 10.267, 10.678], [9.153, 5.465, 6.816], [5.792, 6.096, 12.273], [8.828, 2.372, 14.166], [6.089, 9.77, 7.026], [8.75, 1.017, 10.549], [5.423, 0.647, 12.676], [8.081, 5.749, 9.134], [10.427, 9.087, 11.097], [10.21, 2.975, 11.253], [5.876, 3.805, 6.406], [2.986, 8.816, 17.738], [1.277, 7.825, 15.698], [6.76, 5.483, 11.162], [1.112, 3.653, 10.904], [10.291, 7.312, 8.129], [7.688, 7.738, 7.604], [4.943, 3.433, 7.717], [9.932, 1.208, 14.062], [8.811, 6.591, 7.936], [9.366, 3.856, 6.663], [3.839, 0.305, 6.362], [3.709, 8.384, 10.978], [5.399, 0.698, 6.758], [2.278, 2.96, 11.804], [5.974, 7.815, 12.348], [2.885, 1.984, 14.388], [1.123, 6.077, 13.68], [0.16, 6.277, 12.34], [8.687, 2.5, 11.189], [5.242, 8.067, 8.816], [7.744, 3.347, 10.225], [0.921, 5.212, 11.354], [3.756, 8.474, 9.387], [8.5, 3.417, 5.274], [6.584, 8.789, 8.194], [4.342, 9.981, 12.779], [9.122, 6.28, 12.741], [1.533, 9.385, 7.213], [3.312, 3.668, 7.506], [7.314, 9.8, 9.242], [7.654, 2.003, 15.295], [0.505, 9.265, 9.606], [5.182, 1.82, 7.949], [0.093, 10.304, 13.629], [8.094, 2.48, 12.701], [3.346, 2.817, 13.033], [1.046, 8.33, 8.392], [0.354, 10.322, 12.013], [8.428, 9.261, 22.037], [4.93, 0.196, 23.564], [8.691, 7.553, 17.979], [1.671, -0.097, 18.136], [1.481, 9.145, 19.912], [6.166, 6.422, 15.73], [8.512, 8.996, 20.021], [6.662, 2.91, 18.443], [10.136, 2.782, 19.273], [10.175, 5.129, 21.755], [1.423, 4.01, 22.041], [3.178, -0.127, 21.752], [3.176, 5.12, 21.746], [0.091, 9.248, 17.73], [10.178, -0.122, 21.744], [3.689, 0.695, 18.559], [1.799, 5.028, 18.22], [6.677, 6.596, 23.137], [1.425, 0.195, 23.565], [5.119, 8.082, 16.417], [4.843, 9.865, 17.417], [1.423, 2.637, 23.515], [1.574, 3.834, 19.894], [7.49, 5.119, 16.253], [4.922, 2.638, 23.519], [9.347, 8.358, 16.162], [3.175, 2.594, 21.559], [7.747, 7.585, 15.027], [5.338, 4.658, 18.271], [8.424, 5.449, 23.571], [4.814, 5.014, 16.351], [10.418, 4.43, 18.103], [8.254, 1.518, 19.526], [1.208, 1.43, 19.317], [10.176, 7.852, 21.558], [6.676, 7.85, 21.554], [6.866, 8.088, 19.297], [10.177, 6.599, 23.143], [4.927, 5.447, 23.56], [6.329, 6.291, 18.6], [10.178, 2.602, 21.557], [8.359, 3.82, 19.914], [3.177, 6.594, 23.134], [3.177, 7.846, 21.55], [10.178, 1.345, 23.139], [6.678, -0.123, 21.747], [6.678, 1.343, 23.142], [3.151, 2.419, 19.476], [9.406, 2.257, 17.433], [8.428, 0.195, 23.565], [1.426, 9.26, 22.036], [3.177, 1.343, 23.143], [10.17, 8.077, 19.311], [4.893, 8.684, 19.691], [8.426, 7.89, 23.51], [3.086, 7.718, 19.449], [4.926, 7.888, 23.508], [8.429, 2.637, 23.513], [4.926, 4.005, 22.04], [6.678, 5.125, 21.749], [8.427, 4.012, 22.042], [5.953, 0.962, 16.422], [8.527, 10.112, 16.356], [1.191, 6.73, 19.098], [1.429, 7.889, 23.509], [4.928, 9.26, 22.036], [6.674, 9.832, 18.258], [7.817, 1.011, 17.52], [1.429, 5.448, 23.566], [3.172, 3.467, 17.735], [6.672, 2.598, 21.562], [3.629, 5.957, 18.744], [8.134, 8.065, 13.148], [2.995, 5.881, 13.038], [3.716, 10.246, 15.64], [9.171, 4.193, 16.647], [9.397, 3.765, 14.647], [7.567, 2.748, 19.479], [3.203, 8.308, 15.553], [1.873, 5.25, 16.09], [6.221, 0.618, 14.057], [6.31, 5.69, 13.762], [4.671, 3.712, 19.933], [3.541, 4.21, 13.785], [3.33, 3.916, 15.74], [9.873, 6.161, 15.7], [6.545, 1.182, 15.223], [8.426, 5.479, 14.425], [1.598, 1.026, 16.482]]}, "run_times": ["melt and quench of 2 cells with the learned potential PET-MAD, 64 runs (161 atoms): 2,740 to 5,607 s each on 4 vCPUs (AMD EPYC, Intel Xeon).", "r²SCAN relaxation, 128 runs (161 atoms): 110 to 922 s each on 16 vCPUs (AMD EPYC, Intel Xeon).", "HSE06 single point, 4 runs (161 atoms): 529 to 701 s each on 16 vCPUs (AMD EPYC, Intel Xeon)."]}